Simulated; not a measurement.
{"molecule": "In(SH)2", "what": "The cross section and rate for the ionisation of bis(sulfanyl)indium by electrons, with its polarisability, in the gas", "formula": "H2InS2", "ligands": {"SH": "sulfanyl"}, "about": "Each species is calculated as one molecule in vacuum, in its lowest form found. Molecules are chosen to fill series, and some have never been made.", "series": ["The ions of M(SH)2, in the gas", "The ions of InX2, in the gas", "The ions of InMe₂₋ₙ(SH)ₙ, in the gas", "The ions of In(SH)ₙ, in the gas"], "method": {"structure": "The lowest form found of the neutral, a doublet, from starts that the learned potential OrbMol-v2 proposed. It was relaxed in ωB97X-D3(BJ), in PySCF.", "cross_section": "The binary-encounter-Bethe (BEB) model of Kim and Rudd (Phys. Rev. A 50, 3954), a formula with no fitted constant, on the binding and kinetic energies of Hartree–Fock orbitals from PySCF 2.15.1. Those are in def2-TZVP. The level with the largest share (97%) of the orbital that ωB97X-D3(BJ)'s ion lacks is moved to ωB97M-V's vertical ionisation energy, as is any that lies above that, and the others keep Hartree–Fock's energies, which are often too deep. The rates depend strongly on those levels, so they're rougher than the peak. It's the total over all the ions that a collision gives, but leaves out excitation followed by autoionisation. Orbitals of like energies are listed together. Atoms beyond Ne have that basis uncontracted, and SBKJC core potentials, after Huo and Kim (Chem. Phys. Lett. 319, 576). Ionisation from those cores is left out.", "on_G₀W₀'s_levels": "The same sum, on ωB97X-D3(BJ)'s orbitals in that basis, with their binding energies from PySCF's G₀W₀ (density-fitted, by analytic continuation), and with no level moved. Each estimates a band of the photoelectron spectrum, without spin–orbit coupling, though beyond about 20 eV a real band often breaks up into satellites. Levels that DFT puts deeper than 40 eV only keep DFT's energies, and are marked so. A level's make-up is Löwdin's, in the free atoms' orbitals. Each spin has levels of its own, which only roughly stand for the ion's multiplets.", "dipole_and_polarisability": "ωB97M-V without its VV10 term, in PySCF, with all electrons in x2c-TZVPPall and diffuse functions. The polarisability is the electronic part alone, from the dipole in small static fields."}, "checks_against_measurements": ["On 13 measured peak cross sections of main-group molecules (etchants, CO2 and halides of Si, Ga, Ge and Sn), BEB on Hartree–Fock's levels is off by a mean of 1.54 Å² (20.6%), and it misses the limits that were set beforehand (20% in values, 50% in their differences, and 85% of those with the right sign). Its mean signed error is -9.8%, and its largest is 3.71 Å². Its differences between related molecules are 38% off, and 10 of the 11 that are clearly not zero have the right sign. On those 13, BEB on G₀W₀'s levels is off by 22.7%, and misses the limits too. On 7 more (alcohols, oxides of nitrogen and C2H2), which are too few to judge, the two are off by 12.5% and 20.6%, or 16.1% and 19.5% with a rough value for SiMe4.", "The rates, and the cross sections away from the peak, aren't checked.", "On 240 measured photoelectron bands up to 20 eV, of 50 small closed-shell molecules with no metal (matched in order), G₀W₀ is off by a mean of 0.24 eV (1.6%) and at most 1.0 eV, which passes the limit of 3% that was set beforehand. On 58 measured first bands of closed shells, many with heavy atoms, G₀W₀ is off by a mean of 0.15 eV (1.3%) and at most 0.5 eV, which passes the limit of 3% that was set beforehand. Radicals' aren't checked.", "On 16 measured polarisabilities (of hydrides, halides, three metallocenes and OsO4), ωB97M-V is off by a mean of 0.31 Å³ (3.6%), which passes the limit of 6% that was set beforehand, as do its trends. It had no case like this one, so this counts as unchecked."], "vertical_ionisation_energy_eV": {"ωB97M-V": 8.06, "PBE0-D3(BJ)": 8.05, "r²SCAN-D4": 8.09, "B2GP-PLYP-D3(BJ)": 8.01, "CCSD(T)": 8.01}, "Hartree–Fock_orbitals_[binding_eV,kinetic_eV,electrons]": [[8.5, 18.9, 1, "moved to the ionisation energy"], [10.0, 18.5, 2], [10.5, 16.9, 2], [10.5, 20.8, 1], [11.5, 21.0, 1], [12.5, 18.5, 1], [13.6, 17.5, 1], [14.3, 19.9, 2], [15.3, 18.4, 2], [25.3, 20.9, 3], [25.8, 21.2, 1], [28.8, 118.9, 10], [98.2, 89.6, 6], [145.5, 59.7, 2]], "BEB_cross_section_Å²": {"10 eV": 0.297, "12 eV": 1.32, "15 eV": 3.22, "20 eV": 6.2, "30 eV": 9.53, "50 eV": 11.9, "70 eV": 12.1, "100 eV": 11.4, "200 eV": 8.78, "500 eV": 5.12, "1000 eV": 3.11}, "its_peak": {"eV": 63, "Å²": 12.2}, "BEB_rate_coefficient_for_Maxwellian_electrons_m³_per_s": {"kT = 2 eV": {"value": 6.6e-16, "with_the_methods'_highest_and_lowest_ionisation_energies": [6.5e-16, 6.7e-16]}, "kT = 3 eV": {"value": 4.4e-15, "with_the_methods'_highest_and_lowest_ionisation_energies": [4.3e-15, 4.4e-15]}, "kT = 5 eV": {"value": 2.4e-14, "with_the_methods'_highest_and_lowest_ionisation_energies": [2.3e-14, 2.4e-14]}, "kT = 10 eV": {"value": 1e-13, "with_the_methods'_highest_and_lowest_ionisation_energies": [1e-13, 1e-13]}}, "on_G₀W₀'s_levels": {"G₀W₀_levels_[binding_eV,kinetic_eV,electrons,make-up]": [[8.2, 20.5, 1, "39% S 3p, 32% In 5s"], [9.6, 19.0, 2, "99% S 3p"], [10.1, 17.1, 2, "88% S 3p"], [10.2, 21.2, 1, "86% S 3p"], [10.9, 21.6, 1, "89% S 3p"], [12.2, 18.9, 1, "59% S 3p, 22% In 5s"], [12.9, 18.3, 1, "52% S 3p, 22% In 5s"], [13.6, 20.3, 2, "58% S 3p, 26% H 1s"], [14.5, 18.8, 2, "52% S 3p, 21% H 1s"], [21.8, 30.2, 3, "59% S 3s"], [22.1, 32.5, 1, "58% S 3s"], [25.0, 102.0, 4, "84% In 4d"], [25.0, 121.0, 6, "100% In 4d"], [85.8, 89.9, 6, "100% In 4p", "DFT's"], [128.9, 60.5, 2, "100% In 4s", "DFT's"]], "BEB_cross_section_Å²": {"10 eV": 0.333, "12 eV": 1.56, "15 eV": 3.7, "20 eV": 6.84, "30 eV": 10.5, "50 eV": 13.1, "70 eV": 13.2, "100 eV": 12.4, "200 eV": 9.57, "500 eV": 5.57, "1000 eV": 3.38}, "its_peak": {"eV": 62, "Å²": 13.3}, "BEB_rate_coefficient_for_Maxwellian_electrons_m³_per_s": {"kT = 2 eV": 7.5e-16, "kT = 3 eV": 4.9e-15, "kT = 5 eV": 2.6e-14, "kT = 10 eV": 1.1e-13}, "agreement": "Its first level, at 8.19 eV, is 2% above ωB97M-V's vertical ionisation energy. Its peak is 9% above that on Hartree–Fock's levels, and its rate at kT = 3 eV is 13% above theirs."}, "in_ωB97M-V": {"dipole_moment_D": 2.67, "mean_polarisability_Å³": 13.7}, "atoms_in_ωB97X-D3(BJ)_Å": "In 0.000 0.000 0.000; S -0.285 -0.829 -2.233; H 0.878 -0.327 -2.666; S -1.789 -0.522 1.510; H -1.217 0.104 2.546", "run_times": ["ωB97X-D3(BJ) relaxations of a neutral species, with its vibrations, and its single points in four functionals and with spin–orbit coupling, and its ions at that structure, its Hartree–Fock orbitals and its dipole in small fields, in PySCF (5 atoms): 236 s on 4 vCPUs (AMD EPYC).", "ωB97X-D3(BJ) single points of a neutral and its cation, with the neutral's Hartree–Fock orbitals and G0W0 levels, in PySCF (5 atoms): 66 s on 4 vCPUs (AMD EPYC)."]}